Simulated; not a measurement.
{"formula": "P2O5", "space_group": "Fdd2", "property": "piezoelectric response", "method": {"name": "r²SCAN, from the Berry phases and stresses of strained cells, the Born charges and the vibrations at Γ, at 0 K", "program": "dft", "known_error": "In our tests of r²SCAN on three crystals like wurtzite, d₃₃ was 2 to 20% from the measured one, and a soft crystal's coefficients, or those whose electrons' and atoms' parts largely cancel, can be much further off."}, "notes": ["The coefficients are the independent ones of one domain, in Voigt's notation, with x along a and y in the plane of a and b. e is for a held strain, and d for a free crystal.", "The remaining notes are on the crystal's structure and ground state.", "A real form can lie above another if it is made at high pressure or temperature. DFT can also misrank two forms, as r²SCAN puts rutile above anatase, and hcp Co above bcc.", "The gap in r²SCAN is typically 20 to 30% too narrow, by our tests."], "structure": {"cell": {"a": 8.137, "b": 16.367, "c": 5.32}, "sites": [["P", "16b", 0.0802, 0.0753, 0], ["O", "8a", 0, 0, 0.1431], ["O", "16b", 0.0709, 0.3637, 0.4746], ["O", "16b", 0.0842, 0.3062, 0.0188]], "relaxed_in": "r²SCAN", "starting_structure": "a measured one from the Crystallography Open Database"}, "values": {"largest_longitudinal_e_C_per_m2": 0.4, "largest_longitudinal_d_pC_per_N": 17.2, "largest_shear_d_pC_per_N": 36.4, "size_of_hydrostatic_d_pC_per_N": 9.7, "largest_longitudinal_g_mV_m_per_N": 380, "largest_thickness_coupling_k2_percent": 9.5, "largest_shear_thickness_coupling_k2_percent": 18.2, "largest_clamped_film_e31f_C_per_m2": 0.36, "largest_harvesting_figure_GPa": null, "e_C_per_m2": {"e15": -0.24, "e24": -0.3, "e31": -0.15, "e32": -0.2, "e33": -0.32}, "d_pC_per_N": {"d15": -6.1, "d24": -36.4, "d31": 2.6, "d32": -1.1, "d33": -11.1}, "elastic_constants_GPa": {"C11": 115, "C12": 41.4, "C13": 35.5, "C22": 159, "C23": 11.4, "C33": 35.4, "C44": 8.3, "C55": 40.0, "C66": 39.1}}, "ground_state": {"method": "r²SCAN", "program": "dft", "energy_above_hull_meV_per_atom": 7, "magnetic_order": "none"}, "notes_on_the_results": {"notes": ["The longitudinal e is largest in size along (x, y, z) = (0.00, 0.67, 0.74), at −0.40 C/m². Of that, −0.39 comes from the electrons with the atoms held, and −0.01 from the atoms' shifts.", "A plate's most nearly longitudinal thickness vibration has a coupling k² of up to 9.5%, with the plate's normal along (x, y, z) = (0.00, 0.32, 0.95). Along it, the static permittivity with the cell held is 3.7, and the stiffness against stretching is 35 GPa. A shear thickness vibration's k² is up to 18.2%, with the normal along b. Its motion is along (x, y, z) = (0.00, 0.00, 1.00), with an e of 0.30 C/m² in size and a stiffness at zero field of 8.3 GPa. The static permittivity along that normal is 5.6.", "In a film that its substrate holds in the plane, the transverse coefficient e₃₁,f, which is the charge on its faces for a stretch in the plane, is up to 0.36 C/m² in size, with the film's normal along (x, y, z) = (0.27, 0.90, 0.34). With that normal, e₃₁,f is +0.36 C/m² for a stretch along (x, y, z) = (0.65, −0.43, 0.63), against +0.01 for one across that. Of the +0.36, +0.44 comes from the electrons with the atoms held, and −0.08 from the atoms' shifts, to which the vibration at 904 cm⁻¹ (79% O and 21% P, by kinetic energy) gives −0.83. Its square over the permittivity is too unsure to count as a result, since a small error in the forces would change that by more than a quarter.", "In size, the largest longitudinal d is 17.2 pC/N, along (x, y, z) = (0.00, 0.73, 0.69). The largest voltage coefficient g of a plate with electrodes on its faces, which is d over the free crystal's permittivity, both along its normal, is 380 mV m/N, along (x, y, z) = (0.00, 0.56, 0.83). The largest shear coefficient of any cut is 36.4 pC/N in size, with the field along b, and the shear in a plane that contains the field. The hydrostatic coefficient, which is the polarisation that an equal pressure on all sides gives, is 9.7 pC/N in size. For a field along the polar axis, in whichever sense gives the larger result, the least of the three principal strain coefficients is −2.6 pC/N.", "Those oversensitive figures came out as follows: e₃₁,f²/ε 2.4 GPa.", "The remaining notes are on the crystal's structure and ground state.", "The crystal lies 7 meV per atom above another structure of this formula, a measured one (COD 2003536) in space group Pnma, whose strongest bonds, judged by their lengths, form layers."]}, "run_times": {"this_property": ["r²SCAN DFPT Γ-point phonons, permittivity and Born charges with their ground state (14 atoms, 48 k-points, further k-points of its own for the field's response): 18 s on 16 vCPUs (AMD EPYC).", "r²SCAN single point with Berry-phase polarisation, 7 runs (14 atoms, 5×5×5 k-mesh): 28 to 38 s each on 4 vCPUs (AMD EPYC), summing to 3.9 min.", "Together these used 20 vCPU-minutes."]}}